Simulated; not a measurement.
{"formula": "RuAl", "space_group": "Pm-3m", "property": "magnetic order and moments", "units": {"net spin moment": "μB per formula unit"}, "notes": ["The measured volume is a single paper's, mostly at room temperature, and other papers' can differ from it by 1 or 2%.", "A hybrid's magnetic order is among a few collinear orders from r²SCAN's search.", "A ground state's net spin moment is of the spins alone.", "A ground state's magnetic order is among collinear orders.", "The starting structure is a measured one from the Crystallography Open Database, with 2 atoms in the primitive cell.", "Each ground state has the lowest of a few collinear magnetic orders, which needn't be the real crystal's.", "A method without structure_from relaxed the crystal itself. Its time sums all of its runs on this crystal, with any search of magnetic orders. A method with structure_from starts from that ground state, whose runs its time leaves out, and so does one with relaxed_again_from, which then relaxes the crystal by its own method. Runs on elements and free atoms, which many crystals share, are mostly left out too. Machines differ, so like runs' times can differ severalfold. K-points are counted before symmetry."], "calculated": {"the local density approximation": [{"method": "LDA", "program": "our DFT code", "values": {"magnetic order": "none", "net spin moment": 0.0}, "volume_above_measured_percent": -3.8, "vCPU_hours": 0.043, "longest_run": "Our DFT code, LDA relaxation (2 atoms, 8,788 k-points, 4 steps): 12 s on 4 vCPUs (Intel Xeon)"}], "GGAs": [{"method": "AM05", "program": "VASP 6.6.1", "values": {"magnetic order": "none", "net spin moment": 0.0}, "volume_above_measured_percent": -1.8}, {"method": "BLYP", "program": "our DFT code", "values": {"magnetic order": "none", "net spin moment": 0.0}, "volume_above_measured_percent": 4.6, "vCPU_hours": 0.047, "longest_run": "Our DFT code, BLYP relaxation (2 atoms, 8,788 k-points, 3 steps): 10 s on 4 vCPUs (Intel Xeon)"}, {"method": "PBE", "program": "VASP 6.6.1", "values": {"magnetic order": "none", "net spin moment": 0.0}, "volume_above_measured_percent": 1.2}, {"method": "PBE", "program": "our DFT code", "values": {"magnetic order": "none", "net spin moment": 0.0}, "volume_above_measured_percent": 1.2, "vCPU_hours": 0.027, "longest_run": "Our DFT code, PBE single point (4 atoms, 1,024 k-points, spin-polarised, light settings): 5 s on 4 vCPUs (AMD EPYC)"}, {"method": "PBEsol", "program": "our DFT code", "values": {"magnetic order": "none", "net spin moment": 0.0}, "volume_above_measured_percent": -1.6, "vCPU_hours": 0.04, "longest_run": "Our DFT code, PBEsol relaxation (2 atoms, 8,788 k-points, 4 steps): 11 s on 4 vCPUs (Intel Xeon)"}, {"method": "PBEsol", "program": "VASP 6.6.1", "values": {"magnetic order": "none", "net spin moment": 0.0}, "volume_above_measured_percent": -1.5}, {"method": "revPBE", "program": "our DFT code", "values": {"magnetic order": "none", "net spin moment": 0.0}, "volume_above_measured_percent": 2.5, "vCPU_hours": 0.053, "longest_run": "Our DFT code, revPBE single point (4 atoms, 1,024 k-points, spin-polarised, light settings): 13 s on 4 vCPUs (Intel Xeon)"}, {"method": "RPBE", "program": "our DFT code", "values": {"magnetic order": "none", "net spin moment": 0.0}, "volume_above_measured_percent": 3.0, "vCPU_hours": 0.054, "longest_run": "Our DFT code, RPBE relaxation (2 atoms, 3,456 k-points, 5 steps): 8 s on 4 vCPUs (Intel Xeon)"}], "GGAs with dispersion forces": [{"method": "BEEF-vdW", "program": "VASP 6.6.1", "values": {"magnetic order": "none", "net spin moment": 0.0}, "volume_above_measured_percent": 1.8}, {"method": "optB86b-vdW", "program": "VASP 6.6.1", "values": {"magnetic order": "none", "net spin moment": 0.0}, "volume_above_measured_percent": -0.2}, {"method": "optB88-vdW", "program": "VASP 6.6.1", "values": {"magnetic order": "none", "net spin moment": 0.0}, "volume_above_measured_percent": 1.0}, {"method": "PBE+D3", "program": "our DFT code", "values": {"magnetic order": "none", "net spin moment": 0.0}, "volume_above_measured_percent": -1.9, "vCPU_hours": 0.024, "longest_run": "Our DFT code, PBE+D3 relaxation (2 atoms, 8,788 k-points, 4 steps): 4 s on 4 vCPUs (AMD EPYC)"}, {"method": "rev-vdW-DF2", "program": "VASP 6.6.1", "values": {"magnetic order": "none", "net spin moment": 0.0}, "volume_above_measured_percent": -0.1}, {"method": "revPBE+D3", "program": "our DFT code", "values": {"magnetic order": "none", "net spin moment": 0.0}, "volume_above_measured_percent": -3.4, "vCPU_hours": 0.043, "longest_run": "Our DFT code, revPBE+D3 single point (4 atoms, 1,024 k-points, spin-polarised, light settings): 7 s on 4 vCPUs (Intel Xeon)"}, {"method": "rVV10", "program": "VASP 6.6.1", "values": {"magnetic order": "none", "net spin moment": 0.0}, "volume_above_measured_percent": 2.9}, {"method": "vdW-DF-cx", "program": "VASP 6.6.1", "values": {"magnetic order": "none", "net spin moment": 0.0}, "volume_above_measured_percent": -0.9}, {"method": "vdW-DF2", "program": "VASP 6.6.1", "values": {"magnetic order": "none", "net spin moment": 0.0}, "volume_above_measured_percent": 6.7}, {"method": "vdW-DF3-opt2", "program": "VASP 6.6.1", "values": {"magnetic order": "none", "net spin moment": 0.0}, "volume_above_measured_percent": -0.4}], "meta-GGAs": [{"method": "LAK", "program": "VASP 6.6.1", "values": {"magnetic order": "none", "net spin moment": 0.0}, "volume_above_measured_percent": 1.4}, {"method": "MS2", "program": "VASP 6.6.1", "values": {"magnetic order": "none", "net spin moment": 0.0}, "volume_above_measured_percent": -1.3}, {"method": "OFR2", "program": "VASP 6.6.1", "values": {"magnetic order": "none", "net spin moment": 0.0}, "volume_above_measured_percent": -1.4}, {"method": "revTPSS", "program": "VASP 6.6.1", "values": {"magnetic order": "none", "net spin moment": 0.0}, "volume_above_measured_percent": -1.3}, {"method": "r²SCAN", "program": "our DFT code", "values": {"magnetic order": "none", "net spin moment": 0.0}, "volume_above_measured_percent": -1.0, "vCPU_hours": 0.078, "longest_run": "Our DFT code, r²SCAN relaxation (2 atoms, 8,788 k-points, 3 steps): 16 s on 4 vCPUs (Intel Xeon)"}, {"method": "r²SCAN", "program": "VASP 6.6.1", "values": {"magnetic order": "none", "net spin moment": 0.0}, "volume_above_measured_percent": -1.1}, {"method": "r²SCAN", "program": "ABINIT 10.8.3", "values": {"magnetic order": "none", "net spin moment": 0.0}, "volume_above_measured_percent": -0.6}, {"method": "r²SCAN+D3", "program": "our DFT code", "values": {"magnetic order": "none", "net spin moment": 0.0}, "volume_above_measured_percent": -2.3, "vCPU_hours": 0.088, "longest_run": "Our DFT code, r²SCAN+D3 relaxation (2 atoms, 8,788 k-points, 4 steps): 16 s on 4 vCPUs (Intel Xeon)"}, {"method": "r²SCAN+D4", "program": "our DFT code", "values": {"magnetic order": "none", "net spin moment": 0.0}, "volume_above_measured_percent": -1.7, "vCPU_hours": 0.082, "longest_run": "Our DFT code, r²SCAN+D4 relaxation (2 atoms, 8,788 k-points, 4 steps): 13 s on 4 vCPUs (AMD EPYC)"}, {"method": "r²SCAN+rVV10", "program": "our DFT code", "values": {"magnetic order": "none", "net spin moment": 0.0}, "volume_above_measured_percent": -1.6, "vCPU_hours": 0.11, "longest_run": "Our DFT code, r²SCAN+rVV10 single point (4 atoms, 1,024 k-points, spin-polarised, light settings): 17 s on 4 vCPUs (Intel Xeon)"}, {"method": "r²SCAN-L", "program": "VASP 6.6.1", "values": {"magnetic order": "none", "net spin moment": 0.0}, "volume_above_measured_percent": 0.0}, {"method": "SCAN", "program": "VASP 6.6.1", "values": {"magnetic order": "none", "net spin moment": 0.0}, "volume_above_measured_percent": -2.6}], "hybrid functionals": [{"method": "B3LYP", "program": "our DFT code", "values": {"magnetic order": "none", "net spin moment": 0.0}, "volume_above_measured_percent": 1.0, "vCPU_hours": 2.4, "longest_run": "Our DFT code, B3LYP relaxation (2 atoms, 13×13×13 k-mesh, spin-polarised, 4 steps): 3.4 min on 16 vCPUs (AMD EPYC)"}, {"method": "HSE06", "program": "our DFT code", "qualified_as": {"magnetic order": "its energy against the other sort of order wasn't established"}, "values": {"magnetic order": "ferromagnetic", "net spin moment": 0.2}, "volume_above_measured_percent": -2.0, "vCPU_hours": 1.8, "longest_run": "Our DFT code, HSE06 relaxation (2 atoms, 13×13×13 k-mesh, spin-polarised, 4 steps): 2.9 min on 16 vCPUs (AMD EPYC)"}, {"method": "HSE06", "program": "VASP 6.6.1", "values": {"magnetic order": "none", "net spin moment": 0.0}, "volume_above_measured_percent": -2.1}, {"method": "HSE06+D3", "program": "our DFT code", "qualified_as": {"magnetic order": "its energy against the other sort of order wasn't established"}, "values": {"magnetic order": "ferromagnetic", "net spin moment": 0.17}, "volume_above_measured_percent": -5.6, "vCPU_hours": 3.1, "longest_run": "Our DFT code, HSE06+D3 relaxation (2 atoms, 13×13×13 k-mesh, spin-polarised, 5 steps): 6.1 min on 16 vCPUs (AMD EPYC)"}, {"method": "HSEsol", "program": "our DFT code", "qualified_as": {"magnetic order": "its energy against the other sort of order wasn't established"}, "values": {"magnetic order": "ferromagnetic", "net spin moment": 0.18}, "volume_above_measured_percent": -3.6, "vCPU_hours": 2.0, "longest_run": "Our DFT code, HSEsol relaxation (2 atoms, 13×13×13 k-mesh, spin-polarised, 4 steps): 4.0 min on 16 vCPUs (AMD EPYC)"}, {"method": "PBE0", "program": "our DFT code", "qualified_as": {"magnetic order": "its energy against the other sort of order wasn't established"}, "values": {"magnetic order": "ferromagnetic", "net spin moment": 0.19}, "volume_above_measured_percent": -2.0, "vCPU_hours": 1.7, "longest_run": "Our DFT code, PBE0 relaxation (2 atoms, 13×13×13 k-mesh, spin-polarised, 4 steps): 2.3 min on 16 vCPUs (AMD EPYC)"}, {"method": "r²SCAN0", "program": "our DFT code", "qualified_as": {"magnetic order": "its energy against the other sort of order wasn't established"}, "values": {"magnetic order": "ferromagnetic", "net spin moment": 0.19}, "volume_above_measured_percent": -3.2, "vCPU_hours": 2.1, "longest_run": "Our DFT code, r²SCAN0 relaxation (2 atoms, 13×13×13 k-mesh, spin-polarised, 4 steps): 2.4 min on 16 vCPUs (AMD EPYC)"}, {"method": "r²SCANh", "program": "our DFT code", "values": {"magnetic order": "none", "net spin moment": 0.0}, "volume_above_measured_percent": -2.0, "vCPU_hours": 1.6, "longest_run": "Our DFT code, r²SCANh relaxation (2 atoms, 13×13×13 k-mesh, spin-polarised, 4 steps): 2.1 min on 16 vCPUs (AMD EPYC)"}]}}